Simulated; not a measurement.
{"formula": "Hg2Cd3SeS4", "space_group": "I-4m2", "property": "effective masses", "method": {"name": "r²SCAN+rVV10 without spin–orbit coupling or phonons, as the bare bands' conductivity masses, averaged over each edge's carriers at 300 K", "program": "The DFT code and BoltzTraP2 26.3.1"}, "notes": ["A carrier's mass is the harmonic mean over directions.", "The distance to the next band is the least at one k-point, among the states within 0.1 eV of the edge.", "Spin–orbit coupling on its heavy atoms can change the masses markedly.", "Spin–orbit coupling splits a degenerate valence top, and can make the holes' density-of-states mass lighter."], "caution": "Some of these results are doubtful; see the notes after them.", "structure": {"cell": {"a": 4.187, "c": 29.554}, "sites": [["Hg", "4e", 0, 0, 0.1953], ["Cd", "2a", 0, 0, 0], ["Cd", "4e", 0, 0, 0.4029], ["Se", "2c", 0, 0.5, 0.25], ["S", "4f", 0, 0.5, 0.0485], ["S", "4f", 0, 0.5, 0.6455]], "relaxed_in": "r²SCAN+rVV10", "starting_structure": "a calculated one, made by putting other elements into a structure from the Materials Project or the Crystallography Open Database and relaxing it with the learned potential PET-OMat"}, "values": {"electron_mass_mₑ": 0.089, "electron_masses_by_direction_mₑ": {"in the ab plane": 0.084, "along c": 0.099}, "electron_density_of_states_mass_mₑ": 0.08, "effective_density_of_conduction_states_at_300_K_per_cm3": 5.7e+17, "conduction_bottom_at": "Γ", "distance_to_the_next_conduction_band_eV": 1.96, "hole_mass_mₑ": 0.81, "hole_masses_by_direction_mₑ": {"in the ab plane": 0.59, "along c": 3.0}, "hole_density_of_states_mass_mₑ": 1.9, "effective_density_of_valence_states_at_300_K_per_cm3": 6.5e+19, "valence_top_at": "Γ", "distance_to_the_next_valence_band_eV": 0.0}, "ground_state": {"method": "r²SCAN+rVV10", "program": "dft", "energy_above_hull_meV_per_atom": 20, "magnetic_order": "none"}, "notes_on_the_results": {"notes": ["Two bands meet at the valence top.", "The gap of these bands, 0.49 eV, is well under HSE06's with spin–orbit coupling, 0.98, so a light band's mass is probably too light.", "The remaining notes are on the crystal's structure and ground state.", "In r²SCAN+rVV10, a gap as narrow as this crystal's is often half the real one, or less."], "on_the_method": {"known_error": "These bands' gap is far from HSE06's, which our tests don't cover, and a light band's mass can then be off by a factor of two or more."}}, "run_times": {"this_property": ["r²SCAN+rVV10 single point with band energies (10 atoms, 128 k-points, bands at 30 k-points): 27 s on 4 vCPUs (AMD EPYC).", "r²SCAN+rVV10 single point with band energies, 5 runs (10 atoms, 128 k-points): from 19 s (bands at 157 k-points) to 57 s (bands at 320 k-points) on 16 vCPUs, summing to 2.9 min.", "BoltzTraP2, band interpolation and Boltzmann transport (10 atoms, 4 bands, 463 irreducible k-points): 9 s on 4 vCPUs (AMD EPYC).", "Together these used 49 vCPU-minutes."]}}